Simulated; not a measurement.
{"formula": "La4Ag3Au", "space_group": "Pmm2", "property": "electric field gradients and quadrupole couplings", "method": {"name": "r²SCAN", "program": "dft", "known_error": "These runs use's own PAW data, which differ from the ground state's."}, "notes": ["The gradients are for atoms at rest. Vzz is the tensor's principal value of largest size. A coupling is the size of eQVzz/h, for the isotope's tabulated quadrupole moment Q (Stone, IAEA, INDC(NDS)-0833, 2021). A site's number counts its element's sites in the structure's order.", "Spin–orbit coupling is left out, which can move the gradients at and beside Au. In our tests it moved some heavy elements' by next to nothing, and Bi's in Bi₂Se₃ by over half."], "caution": "Some of these results are doubtful; see the notes after them.", "values": {"sites": {"La1": {"Vzz_1e21_V_per_m2": -6.19, "asymmetry": 0.63, "isotope": "139La", "quadrupole_coupling_size_MHz": 30.9, "highest_NQR_line_MHz": 6.33}, "La2": {"Vzz_1e21_V_per_m2": -4.38, "asymmetry": 0.29, "isotope": "139La", "quadrupole_coupling_size_MHz": 21.8, "highest_NQR_line_MHz": 4.64}, "La3": {"Vzz_1e21_V_per_m2": -4.8, "asymmetry": 0.46, "isotope": "139La", "quadrupole_coupling_size_MHz": 23.9, "highest_NQR_line_MHz": 5.01}, "La4": {"Vzz_1e21_V_per_m2": -4.59, "asymmetry": 0.97, "isotope": "139La", "quadrupole_coupling_size_MHz": 22.9, "highest_NQR_line_MHz": 4.41}, "Ag1": {"Vzz_1e21_V_per_m2": 7.15, "asymmetry": 0.21}, "Ag2": {"Vzz_1e21_V_per_m2": 7.48, "asymmetry": 0.2}, "Ag3": {"Vzz_1e21_V_per_m2": 6.38, "asymmetry": 0.11}, "Au": {"Vzz_1e21_V_per_m2": 18.1, "asymmetry": 0.1, "Vzz_axis": "along a", "isotope": "197Au", "quadrupole_coupling_size_MHz": 239, "highest_NQR_line_MHz": 120}}}, "structure": {"cell": {"a": 4.006, "b": 4.901, "c": 11.605}, "sites": [["La", "1a", 0, 0, 0], ["La", "1b", 0, 0.5, 0.2687], ["La", "1c", 0.5, 0, 0.4984], ["La", "1d", 0.5, 0.5, 0.7773], ["Ag", "1a", 0, 0, 0.7147], ["Ag", "1b", 0, 0.5, 0.5591], ["Ag", "1c", 0.5, 0, 0.2162], ["Au", "1d", 0.5, 0.5, 0.0536]], "relaxed_in": "r²SCAN", "starting_structure": "a calculated one from the Alexandria database"}, "ground_state": {"method": "r²SCAN", "program": "dft", "energy_above_hull_meV_per_atom": 9, "magnetic_order": "none"}, "notes_on_the_results": {"notes": ["By Löwdin's projections in the DFT code, Au's d orbitals hold 9.56 electrons, and dxy + dx²−y² − (dxz + dyz)/2 − dz² is −0.02, with z along the axis of Vzz. These counts move charge from anions to cations, so they compare only between sites with like neighbours, and to about 0.03 electron. A positive imbalance makes Vzz more positive, but uneven p orbitals, which aren't counted, often outweigh it.", "The gradient at Au is less sure than the known error says. Those of linear gold(I) were 11 to 38% too small, and those of square-planar gold(III) up to 1.9 mm/s off, most of all where the measured one is near zero.", "At La1, La2, La3, La4, Ag1, Ag2 and Ag3, a coarser mesh of k-points may change the gradient by up to a quarter, or by 0.04 × 10²¹ V/m² where it is small.", "Where the asymmetry is near 1, Vzz's sign and axis say little.", "The remaining notes are on the crystal's structure and ground state.", "Another structure of this formula, one from OQMD in space group Pm, lies 9 meV per atom below the crystal."]}, "run_times": {"this_property": ["r²SCAN single point with electric field gradients (8 atoms, 1,680 k-points): 43 s on 16 vCPUs (Intel Xeon).", "r²SCAN single point with electric field gradients on a coarser k-mesh as a check (8 atoms, 792 k-points): 2.6 min on 4 vCPUs (Intel Xeon).", "r²SCAN single point (8 atoms, 378 k-points): 1.9 min on 4 vCPUs (Intel Xeon).", "Together these used 30 vCPU-minutes."]}}